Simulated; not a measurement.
{"formula": "GdFe3(BO3)4", "space_group": "R32", "property": "the elastic constants, and the bulk, shear and Young's moduli", "method": {"name": "small strains, starting from the crystal as relaxed in LDA", "program": "our DFT code", "run_in": "LDA", "as_run": ["Our DFT code strained the relaxed crystal, in LDA."], "by_quantity": ["bulk modulus: LDA, Hill's mean"], "in_general": "The cell is strained slightly along each independent direction, its atoms are relaxed, and the elastic constants are read from the stresses, in the ground state's own method and magnetic order. The moduli are Hill's means for a dense polycrystal at 0 K. They say how a perfect crystal gives at first, and nothing of when it yields or breaks. Our DFT code, VASP or ABINIT gives the forces and stresses, and our own scripts fit the constants to them. Outside our DFT code they also relax the atoms, and they correct VASP's stress for its cutoff."}, "notes": ["Our DFT code strained the relaxed crystal, in LDA."], "caution": "Some of these results are doubtful; see the notes after them.", "values": {"bulk_modulus_in_GPa": 181, "shear_modulus_in_GPa": 46, "Young's_modulus_in_GPa": 127}, "structure": {"cell": {"a": 9.467, "c": 7.424}, "sites": [["Gd", "3a", 0, 0, 0], ["Fe", "9d", 0.5499, 0, 0], ["B", "3b", 0, 0, 0.5], ["B", "9e", 0.4485, 0, 0.5], ["O", "9e", 0.593, 0, 0.5], ["O", "9e", 0.8552, 0, 0.5], ["O", "18f", 0.025, 0.2113, 0.1828]], "relaxed_in": "LDA", "starting_structure": "a measured one from the Crystallography Open Database"}, "notes_on_the_results": {"notes": ["Elastic constants in GPa (atoms relaxed under strains of about 1%, x along a and y in the plane of a and b): C₁₁ = 317, C₁₂ = 201, C₁₃ = 116, C₃₃ = 209, C₄₄ = 42.1, C₁₄ = 29.1.", "A polycrystal, by Hill's mean: bulk modulus 181 GPa, shear modulus 45.8 GPa, Young's modulus 127 GPa, Poisson's ratio 0.38. The crystal is so anisotropic that the mean is only a rough guide, since Reuss's and Voigt's bounds put the shear modulus between 35.8 and 55.8 GPa."]}, "run_times": {"this_calculation": ["Our DFT code, LDA relaxation in a fixed cell for the elastic constants, 5 runs (40 atoms, 175 k-points, spin-polarised): from 26 s (1 step) to 4.1 min (5 steps) on 16 vCPUs (AMD EPYC), summing to 15 min.", "Our DFT code, LDA single point for the elastic constants (40 atoms, 175 k-points, spin-polarised): 35 s on 16 vCPUs (Intel Xeon).", "Together these used 4.0 vCPU-hours."]}}